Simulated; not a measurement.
{"formula": "Rb2KCdCl5", "space_group": "Immm", "property": "refractive index and optical absorption", "method": {"name": "r²SCAN+rVV10 by independent particles, moved to HSE06's gap, without excitons, local fields, phonons or spin–orbit coupling", "program": "dft", "known_error": "In our tests on 54 crystals with direct gaps over 1.2 eV, it missed the refractive index measured below the gap by 3% on average, while Abbe numbers were about a quarter too high, and absorption near the edge was often only half the measured."}, "notes": ["The onsets rest on HSE06's gap, which is too narrow in such halides, and leave out excitons, which lower a real edge and so take back part of that error. In our tests on five, that gap lay from 1.5 eV under the measured edge of absorption to 0.3 above it.", "The remaining notes are on the crystal's structure and ground state.", "The gap of a halide in r²SCAN+rVV10 is typically 25 to 35% too narrow, by our tests."], "values": {"refractive_index_at_long_wavelengths": 1.62, "electronic_permittivity": 2.63, "refractive_index_at_589_nm": 1.64, "refractive_index_at_589_nm_by_polarisation": {"along a": 1.65, "along b": 1.63, "along c": 1.65}, "birefringence_at_long_wavelengths": 0.015, "birefringence_at_589_nm": 0.016, "abbe_number": 41, "onset_of_direct_absorption_at_1_per_μm_eV": 5.32, "onset_above_band_gap_eV": 0.37, "onset_of_direct_absorption_at_10_per_μm_eV": 6.05, "direct_absorption_at_589_nm_per_μm": 0, "efficiency_of_an_ideal_solar_cell_0.5_μm_thick_by_direct_absorption_percent": 0.0}, "structure": {"cell": {"a": 5.044, "b": 7.334, "c": 15.412}, "sites": [["Rb", "4i", 0, 0, 0.294], ["K", "2b", 0, 0.5, 0.5], ["Cd", "2d", 0.5, 0, 0.5], ["Cl", "2c", 0.5, 0.5, 0], ["Cl", "8l", 0, 0.2474, 0.1219]], "relaxed_in": "r²SCAN+rVV10", "starting_structure": "a calculated one from the Alexandria database"}, "ground_state": {"method": "r²SCAN+rVV10", "program": "dft", "energy_above_hull_meV_per_atom": 68, "magnetic_order": "none"}, "notes_on_the_results": {"notes": ["Every transition is moved up by 0.78 eV, which makes the least direct gap 5.00 eV, as in HSE06. The band gap in HSE06 is 4.95 eV, and without phonons nothing is absorbed between the two.", "The transition across r²SCAN+rVV10's least direct gap, at Γ, is forbidden or nearly so: its Kane energy 2|p|²/m is under 0.01 eV. The first transition at that point whose mean Kane energy is 1 eV or more lies 0.27 eV higher.", "Direct absorption that is under 1 per μm, but can still matter in a thick piece, begins at the least direct gap of 5.00 eV.", "Some polarisation reaches 1 per μm at 5.27 eV, and at 5.79 eV all of them do, a spread of 0.52 eV. By axis, it is first reached at 5.79 eV along a, 5.27 eV along b and 5.66 eV along c.", "Up to 12 eV, the mean ε₂, smoothed by 0.1 eV, has peaks of 2.0 at 7.7 eV, 3.1 at 9.2 eV and 3.3 at 10.2 eV."]}, "run_times": {"this_property": ["HSE06 single point with band energies (9 atoms, 32 k-points, bands at 2 k-points): 13 s on 16 vCPUs (Intel Xeon).", "r²SCAN+rVV10 single point with independent-particle optics (9 atoms, 64 k-points, 32-point k-mesh for the optics, 91 bands, k·p interpolation between the k-points): 49 s on 4 vCPUs (Intel Xeon).", "r²SCAN+rVV10 single point with independent-particle optics (9 atoms, 64 k-points, 1 k-point for the optics, 24 empty bands): 39 s on 4 vCPUs (Intel Xeon).", "Together these used 9.3 vCPU-minutes."]}}